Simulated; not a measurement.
{"material": "amorphous HfSiO₄ on GaN", "family": "amorphous insulators on GaN and silicon carbide", "design": {"channel": "GaN", "host": "Si", "guest": "Hf", "share": 0.5, "nitrogen": 0}, "what": "one periodic stack of amorphous HfSiO₄ and GaN(0001), with two interfaces", "formula": "Ga120Hf19H18N120O85Si19", "method": "Quenched from the melt with the learned potential PET-MAD, and partly relaxed in r²SCAN with the channel's inner planes held. The barriers use this stack's line-up, HSE06 edges for the channel, and dielectric-dependent PBE0 edges for the vibrating glass. The channel is two mirrored halves, whose backs are capped with hydrogen and face each other across a gap.", "check_against_measurements": {"summary": "Barriers for holes were compared with 18 photoemission values from three groups, mostly of simple oxides on GaN. A change of insulator within one group's values was 0.63 eV off, against 1.03 eV for predicting no change, but among the metal oxides alone it was hardly better than predicting no change. Barriers for electrons failed the same check (1.6 eV off, no better than no change), and oxynitrides, the interface's own dipole and the other properties are unchecked.", "properties": {"barrier for holes": {"bar": "missed, with an error in a change of 0.63 eV, where 0.5 was allowed and predicting no change gives 1.03", "least_change_taken_as_resolved": "0.65 eV"}}, "failed": {"barrier for electrons": "an error in a change of 1.63 eV, against a bar of 0.50 and 1.60 for predicting no change"}}, "known_limit": "Against 12 measured cases on GaN and SiC, ten of this method's conduction edges were within about 0.8 eV, as often high as low. MgO's was about 3 eV too low, and that of an oxide of Al and Ti 1.5 eV too high. So a change in the barrier for electrons between insulators was no better than predicting none.", "caveats": ["By our own rule, a cell is partly crystallised if its cations' strongest Bragg peak is over half a perfect crystal's. Glassy ones have 0.15 to 0.4 of it, and some lie between.", "The hybrid's gaps of these glasses can miss those of real films by about 2 eV either way. Silica's is 9.9 eV against a measured 8.9 (Afanas'ev and Stesmans, 2000), and MgO's barriers on GaN are 2.3 eV for holes and 0.1 for electrons, against a measured 1.2 and 2.8 (Supardan and colleagues, 2019)."], "against_photoemission": "This very pair wasn't compared. In the check's HfO₂ on GaN, the barrier for holes is 0.31 eV above the median of 2 series of measurements (whose values span 1.3 eV). In the check's SiO₂ on GaN, the barrier for holes is within 0.1 eV of the median of 2 series of measurements (whose values span 1.2 eV). This design may miss by another amount.", "quench_ps": 13.8, "partly_crystallised": false, "strongest_bragg_peak_of_the_cations": 0.191, "barriers_ev": {"electrons": 2.825, "holes": 1.581}, "r2scan_gap_at_one_k_point_ev": 2.351, "largest_force_left_ev_angstrom": 0.068, "structure_from_learned_potential": {"lattice_angstrom": [[9.567, 5.524, 0.0], [-9.567, 5.524, 0.0], [0.0, 0.0, 47.995]], "sites_fractional": [["Ga", 0.0041, 0.5022, 0.5841], ["Ga", 0.1704, 0.8381, 0.5816], ["Ga", 0.9982, 0.0048, 0.5833], ["Ga", 0.1635, 0.3324, 0.5843], ["Ga", 0.3372, 0.6674, 0.5829], ["Ga", 0.332, 0.1701, 0.5839], ["Ga", 0.5025, 0.5058, 0.5829], ["Ga", 0.6678, 0.835, 0.5867], ["Ga", 0.4996, 0.9984, 0.5832], ["Ga", 0.6668, 0.333, 0.5844], ["Ga", 0.847, 0.6764, 0.5887], ["Ga", 0.8338, 0.1706, 0.5847], ["N", 0.1699, 0.6696, 0.5706], ["N", 0.3365, 0.0063, 0.5706], ["N", 0.1675, 0.1698, 0.5702], ["N", 0.3313, 0.4981, 0.5708], ["N", 0.5039, 0.8344, 0.5704], ["N", 0.5008, 0.3364, 0.5712], ["N", 0.6767, 0.6715, 0.5728], ["N", 0.829, 0.0017, 0.5716], ["N", 0.666, 0.1668, 0.571], ["N", 0.8351, 0.5042, 0.5733], ["N", 0.0028, 0.8386, 0.571], ["N", 0.9999, 0.334, 0.57], ["Ga", 0.167, 0.6664, 0.5301], ["Ga", 0.3342, 0.0014, 0.53], ["Ga", 0.1668, 0.1673, 0.5301], ["Ga", 0.3325, 0.4991, 0.5302], ["Ga", 0.5014, 0.8336, 0.5303], ["Ga", 0.5001, 0.3335, 0.5305], ["Ga", 0.6695, 0.6684, 0.5315], ["Ga", 0.8319, 0.0001, 0.5309], ["Ga", 0.6671, 0.1668, 0.5305], ["Ga", 0.8336, 0.5014, 0.5315], ["Ga", 0.9992, 0.8334, 0.5304], ["Ga", 0.9999, 0.333, 0.5301], ["N", 0.0, 0.5, 0.5171], ["N", 0.1667, 0.8333, 0.5171], ["N", 0.0, 0.0, 0.5171], ["N", 0.1667, 0.3333, 0.5171], ["N", 0.3333, 0.6667, 0.5171], ["N", 0.3333, 0.1667, 0.5171], ["N", 0.5, 0.5, 0.5171], ["N", 0.6667, 0.8333, 0.5171], ["N", 0.5, 0.0, 0.5171], ["N", 0.6667, 0.3333, 0.5171], ["N", 0.8333, 0.6667, 0.5171], ["N", 0.8333, 0.1667, 0.5171], ["Ga", 0.0, 0.5, 0.4764], ["Ga", 0.1667, 0.8333, 0.4764], ["Ga", 0.0, 0.0, 0.4764], ["Ga", 0.1667, 0.3333, 0.4764], ["Ga", 0.3333, 0.6667, 0.4764], ["Ga", 0.3333, 0.1667, 0.4764], ["Ga", 0.5, 0.5, 0.4764], ["Ga", 0.6667, 0.8333, 0.4764], ["Ga", 0.5, 0.0, 0.4764], ["Ga", 0.6667, 0.3333, 0.4764], ["Ga", 0.8333, 0.6667, 0.4764], ["Ga", 0.8333, 0.1667, 0.4764], ["N", 0.1667, 0.6667, 0.463], ["N", 0.3333, 1.0, 0.463], ["N", 0.1667, 0.1667, 0.463], ["N", 0.3333, 0.5, 0.463], ["N", 0.5, 0.8333, 0.463], ["N", 0.5, 0.3333, 0.463], ["N", 0.6667, 0.6667, 0.463], ["N", 0.8333, 1.0, 0.463], ["N", 0.6667, 0.1667, 0.463], ["N", 0.8333, 0.5, 0.463], ["N", 0.0, 0.8333, 0.463], ["N", 1.0, 0.3333, 0.463], ["Ga", 0.1667, 0.6667, 0.4223], ["Ga", 0.3333, 1.0, 0.4223], ["Ga", 0.1667, 0.1667, 0.4223], ["Ga", 0.3333, 0.5, 0.4223], ["Ga", 0.5, 0.8333, 0.4223], ["Ga", 0.5, 0.3333, 0.4223], ["Ga", 0.6667, 0.6667, 0.4223], ["Ga", 0.8333, 1.0, 0.4223], ["Ga", 0.6667, 0.1667, 0.4223], ["Ga", 0.8333, 0.5, 0.4223], ["Ga", 0.0, 0.8333, 0.4223], ["Ga", 1.0, 0.3333, 0.4223], ["N", 0.0, 0.5, 0.4089], ["N", 0.1667, 0.8333, 0.4089], ["N", 0.0, 0.0, 0.4089], ["N", 0.1667, 0.3333, 0.4089], ["N", 0.3333, 0.6667, 0.4089], ["N", 0.3333, 0.1667, 0.4089], ["N", 0.5, 0.5, 0.4089], ["N", 0.6667, 0.8333, 0.4089], ["N", 0.5, 0.0, 0.4089], ["N", 0.6667, 0.3333, 0.4089], ["N", 0.8333, 0.6667, 0.4089], ["N", 0.8333, 0.1667, 0.4089], ["Ga", 0.0, 0.5, 0.3681], ["Ga", 0.1667, 0.8333, 0.3681], ["Ga", 0.0, 0.0, 0.3681], ["Ga", 0.1667, 0.3333, 0.3681], ["Ga", 0.3333, 0.6667, 0.3681], ["Ga", 0.3333, 0.1667, 0.3681], ["Ga", 0.5, 0.5, 0.3681], ["Ga", 0.6667, 0.8333, 0.3681], ["Ga", 0.5, 0.0, 0.3681], ["Ga", 0.6667, 0.3333, 0.3681], ["Ga", 0.8333, 0.6667, 0.3681], ["Ga", 0.8333, 0.1667, 0.3681], ["N", 0.1667, 0.6667, 0.3548], ["N", 0.3333, 1.0, 0.3548], ["N", 0.1667, 0.1667, 0.3548], ["N", 0.3333, 0.5, 0.3548], ["N", 0.5, 0.8333, 0.3548], ["N", 0.5, 0.3333, 0.3548], ["N", 0.6667, 0.6667, 0.3548], ["N", 0.8333, 1.0, 0.3548], ["N", 0.6667, 0.1667, 0.3548], ["N", 0.8333, 0.5, 0.3548], ["N", 0.0, 0.8333, 0.3548], ["N", 1.0, 0.3333, 0.3548], ["H", 0.3333, 1.0, 0.3336], ["H", 0.1667, 0.1667, 0.3336], ["H", 0.3333, 0.5, 0.3336], ["H", 0.5, 0.8333, 0.3336], ["H", 0.6667, 0.6667, 0.3336], ["H", 0.6667, 0.1667, 0.3336], ["H", 0.8333, 0.5, 0.3336], ["H", 0.0, 0.8333, 0.3336], ["H", 1.0, 0.3333, 0.3336], ["Ga", 0.0114, 0.508, 0.0005], ["Ga", 0.1658, 0.8333, 0.999], ["Ga", 0.9981, 0.9935, 0.9996], ["Ga", 0.1569, 0.3233, 0.0016], ["Ga", 0.3392, 0.6628, 0.001], ["Ga", 0.3345, 0.167, 0.9978], ["Ga", 0.4979, 0.5183, 0.0004], ["Ga", 0.6447, 0.831, 0.9983], ["Ga", 0.509, 0.9925, 0.9992], ["Ga", 0.6691, 0.3416, 0.9988], ["Ga", 0.832, 0.6701, 0.0018], ["Ga", 0.8264, 0.163, 0.0038], ["N", 0.1751, 0.6731, 0.0137], ["N", 0.3403, 0.0011, 0.0106], ["N", 0.1634, 0.161, 0.0133], ["N", 0.321, 0.4887, 0.0139], ["N", 0.4902, 0.8293, 0.0173], ["N", 0.4999, 0.3426, 0.0108], ["N", 0.6663, 0.6731, 0.0141], ["N", 0.8293, 0.9958, 0.0113], ["N", 0.6637, 0.1705, 0.0127], ["N", 0.8399, 0.5039, 0.0126], ["N", 0.0017, 0.8345, 0.015], ["N", 0.9936, 0.3296, 0.0139], ["Ga", 0.1688, 0.6688, 0.054], ["Ga", 0.3343, 0.9995, 0.0526], ["Ga", 0.1664, 0.1652, 0.0538], ["Ga", 0.3321, 0.499, 0.0546], ["Ga", 0.4991, 0.833, 0.0558], ["Ga", 0.4995, 0.3345, 0.0528], ["Ga", 0.6665, 0.6677, 0.0542], ["Ga", 0.8328, 0.9977, 0.0536], ["Ga", 0.665, 0.1669, 0.0541], ["Ga", 0.8345, 0.5006, 0.0537], ["Ga", 0.0008, 0.8338, 0.0546], ["Ga", 0.9997, 0.3336, 0.0547], ["N", 0.0, 0.5, 0.0674], ["N", 0.1667, 0.8333, 0.0674], ["N", 0.0, 0.0, 0.0674], ["N", 0.1667, 0.3333, 0.0674], ["N", 0.3333, 0.6667, 0.0674], ["N", 0.3333, 0.1667, 0.0674], ["N", 0.5, 0.5, 0.0674], ["N", 0.6667, 0.8333, 0.0674], ["N", 0.5, 0.0, 0.0674], ["N", 0.6667, 0.3333, 0.0674], ["N", 0.8333, 0.6667, 0.0674], ["N", 0.8333, 0.1667, 0.0674], ["Ga", 0.0, 0.5, 0.1082], ["Ga", 0.1667, 0.8333, 0.1082], ["Ga", 0.0, 0.0, 0.1082], ["Ga", 0.1667, 0.3333, 0.1082], ["Ga", 0.3333, 0.6667, 0.1082], ["Ga", 0.3333, 0.1667, 0.1082], ["Ga", 0.5, 0.5, 0.1082], ["Ga", 0.6667, 0.8333, 0.1082], ["Ga", 0.5, 0.0, 0.1082], ["Ga", 0.6667, 0.3333, 0.1082], ["Ga", 0.8333, 0.6667, 0.1082], ["Ga", 0.8333, 0.1667, 0.1082], ["N", 0.1667, 0.6667, 0.1216], ["N", 0.3333, 1.0, 0.1216], ["N", 0.1667, 0.1667, 0.1216], ["N", 0.3333, 0.5, 0.1216], ["N", 0.5, 0.8333, 0.1216], ["N", 0.5, 0.3333, 0.1216], ["N", 0.6667, 0.6667, 0.1216], ["N", 0.8333, 1.0, 0.1216], ["N", 0.6667, 0.1667, 0.1216], ["N", 0.8333, 0.5, 0.1216], ["N", 0.0, 0.8333, 0.1216], ["N", 1.0, 0.3333, 0.1216], ["Ga", 0.1667, 0.6667, 0.1623], ["Ga", 0.3333, 1.0, 0.1623], ["Ga", 0.1667, 0.1667, 0.1623], ["Ga", 0.3333, 0.5, 0.1623], ["Ga", 0.5, 0.8333, 0.1623], ["Ga", 0.5, 0.3333, 0.1623], ["Ga", 0.6667, 0.6667, 0.1623], ["Ga", 0.8333, 1.0, 0.1623], ["Ga", 0.6667, 0.1667, 0.1623], ["Ga", 0.8333, 0.5, 0.1623], ["Ga", 0.0, 0.8333, 0.1623], ["Ga", 1.0, 0.3333, 0.1623], ["N", 0.0, 0.5, 0.1757], ["N", 0.1667, 0.8333, 0.1757], ["N", 0.0, 0.0, 0.1757], ["N", 0.1667, 0.3333, 0.1757], ["N", 0.3333, 0.6667, 0.1757], ["N", 0.3333, 0.1667, 0.1757], ["N", 0.5, 0.5, 0.1757], ["N", 0.6667, 0.8333, 0.1757], ["N", 0.5, 0.0, 0.1757], ["N", 0.6667, 0.3333, 0.1757], ["N", 0.8333, 0.6667, 0.1757], ["N", 0.8333, 0.1667, 0.1757], ["Ga", 0.0, 0.5, 0.2165], ["Ga", 0.1667, 0.8333, 0.2165], ["Ga", 0.0, 0.0, 0.2165], ["Ga", 0.1667, 0.3333, 0.2165], ["Ga", 0.3333, 0.6667, 0.2165], ["Ga", 0.3333, 0.1667, 0.2165], ["Ga", 0.5, 0.5, 0.2165], ["Ga", 0.6667, 0.8333, 0.2165], ["Ga", 0.5, 0.0, 0.2165], ["Ga", 0.6667, 0.3333, 0.2165], ["Ga", 0.8333, 0.6667, 0.2165], ["Ga", 0.8333, 0.1667, 0.2165], ["N", 0.1667, 0.6667, 0.2298], ["N", 0.3333, 1.0, 0.2298], ["N", 0.1667, 0.1667, 0.2298], ["N", 0.3333, 0.5, 0.2298], ["N", 0.5, 0.8333, 0.2298], ["N", 0.5, 0.3333, 0.2298], ["N", 0.6667, 0.6667, 0.2298], ["N", 0.8333, 1.0, 0.2298], ["N", 0.6667, 0.1667, 0.2298], ["N", 0.8333, 0.5, 0.2298], ["N", 0.0, 0.8333, 0.2298], ["N", 1.0, 0.3333, 0.2298], ["H", 0.3333, 1.0, 0.251], ["H", 0.1667, 0.1667, 0.251], ["H", 0.3333, 0.5, 0.251], ["H", 0.5, 0.8333, 0.251], ["H", 0.6667, 0.6667, 0.251], ["H", 0.6667, 0.1667, 0.251], ["H", 0.8333, 0.5, 0.251], ["H", 0.0, 0.8333, 0.251], ["H", 1.0, 0.3333, 0.251], ["O", 0.894, 0.9617, 0.7146], ["Si", 0.6526, 0.1442, 0.7428], ["O", 0.9589, 0.7826, 0.9177], ["Si", 0.0371, 0.5547, 0.8039], ["O", 0.8264, 0.7036, 0.965], ["O", 0.0654, 0.5002, 0.7152], ["O", 0.6132, 0.5105, 0.8276], ["O", 0.801, 0.6992, 0.7046], ["O", 0.1063, 0.7998, 0.9628], ["O", 0.634, 0.794, 0.6899], ["Si", 0.0578, 0.8035, 0.6431], ["O", 0.1097, 0.2846, 0.962], ["O", 0.8272, 0.7085, 0.7765], ["O", 0.2274, 0.3044, 0.7932], ["O", 0.6997, 0.8986, 0.9129], ["O", 0.1872, 0.8401, 0.6204], ["Si", 0.4907, 0.3091, 0.7376], ["O", 0.8149, 0.4833, 0.6891], ["O", 0.8406, 0.2143, 0.6227], ["O", 0.3185, 0.1917, 0.6229], ["O", 0.3478, 0.73, 0.8595], ["Hf", 0.8767, 0.3451, 0.6967], ["Si", 0.6683, 0.1821, 0.8831], ["O", 0.2709, 0.4607, 0.8591], ["Hf", 0.8486, 0.0184, 0.8874], ["O", 0.8558, 0.6023, 0.875], ["Si", 0.975, 0.8118, 0.9511], ["Hf", 0.0858, 0.0589, 0.7269], ["Si", 0.0511, 0.3857, 0.9472], ["Hf", 0.7531, 0.4799, 0.8438], ["O", 0.1167, 0.7283, 0.6659], ["O", 0.2791, 0.4404, 0.7152], ["Hf", 0.2942, 0.4592, 0.8995], ["O", 0.5199, 0.0414, 0.878], ["Hf", 0.1512, 0.4474, 0.7462], ["O", 0.0718, 0.2258, 0.7501], ["Hf", 0.4762, 0.8443, 0.7034], ["O", 0.3659, 0.5902, 0.8145], ["O", 0.6188, 0.539, 0.6675], ["O", 0.024, 0.0881, 0.9065], ["O", 0.1141, 0.6916, 0.8952], ["O", 0.3329, 0.2374, 0.7216], ["Si", 0.7053, 0.5366, 0.6953], ["Si", 0.0862, 0.1733, 0.7822], ["O", 0.3883, 0.2497, 0.8307], ["O", 0.5433, 0.1984, 0.735], ["O", 0.6924, 0.0353, 0.8221], ["O", 0.1053, 0.5178, 0.9675], ["Hf", 0.5336, 0.6684, 0.6491], ["O", 0.1219, 0.3079, 0.6232], ["O", 0.5912, 0.4484, 0.7194], ["O", 0.6571, 0.8146, 0.6249], ["O", 0.3665, 0.68, 0.6208], ["O", 0.8798, 0.2971, 0.9482], ["Hf", 0.0989, 0.7034, 0.7099], ["Hf", 0.3079, 0.8393, 0.8871], ["O", 0.4959, 0.511, 0.6213], ["Hf", 0.4972, 0.3502, 0.6443], ["O", 0.4839, 0.6685, 0.9741], ["O", 0.1266, 0.1768, 0.6912], ["O", 0.683, 0.3578, 0.9613], ["Hf", 0.4255, 0.1112, 0.8474], ["Si", 0.7538, 0.8133, 0.7122], ["O", 0.4569, 0.9543, 0.6728], ["O", 0.98, 0.6429, 0.7428], ["O", 0.4812, 0.3486, 0.7694], ["Hf", 0.4327, 0.4031, 0.8053], ["O", 0.0066, 0.9728, 0.9599], ["Si", 0.9966, 0.3408, 0.6341], ["O", 0.0283, 0.4893, 0.6212], ["Hf", 0.6061, 0.1387, 0.6503], ["Hf", 0.3289, 0.8047, 0.6444], ["O", 0.8095, 0.2591, 0.7339], ["Hf", 0.5315, 0.8049, 0.9361], ["Si", 0.5672, 0.0021, 0.8002], ["O", 0.6006, 0.9962, 0.7278], ["O", 0.7633, 0.8841, 0.7946], ["O", 0.0079, 0.3473, 0.6672], ["O", 0.6764, 0.258, 0.9123], ["O", 0.3887, 0.6951, 0.6709], ["O", 0.2643, 0.9711, 0.8674], ["O", 0.0968, 0.9465, 0.6597], ["O", 0.3985, 0.8573, 0.9236], ["O", 0.1146, 0.4161, 0.9166], ["O", 0.0995, 0.7195, 0.7954], ["Si", 0.2792, 0.3181, 0.6988], ["O", 0.519, 0.2287, 0.6706], ["O", 0.4421, 0.6259, 0.9153], ["Si", 0.7112, 0.7524, 0.7744], ["O", 0.8052, 0.1684, 0.8801], ["O", 0.6072, 0.9494, 0.9707], ["O", 0.5527, 0.6334, 0.7834], ["O", 0.0, 0.0309, 0.6202], ["O", 0.4469, 0.0185, 0.8151], ["O", 0.8768, 0.4911, 0.8142], ["Si", 0.8214, 0.0049, 0.8181], ["Si", 0.9554, 0.6471, 0.9024], ["O", 0.8549, 0.9637, 0.8479], ["O", 0.2907, 0.776, 0.7195], ["O", 0.6476, 0.2785, 0.8583], ["O", 0.7408, 0.1704, 0.6783], ["O", 0.4828, 0.9782, 0.6217], ["O", 0.3271, 0.6097, 0.7601], ["O", 0.6409, 0.1157, 0.7759], ["O", 0.3362, 0.3443, 0.6672], ["O", 0.4934, 0.8424, 0.7881], ["O", 0.0529, 0.465, 0.7792], ["Hf", 0.0256, 0.7941, 0.7677], ["O", 0.8855, 0.5127, 0.9238], ["Si", 0.2733, 0.5866, 0.8419], ["Si", 0.7784, 0.3595, 0.9364], ["Si", 0.4298, 0.6777, 0.7856], ["O", 0.1216, 0.552, 0.8315], ["O", 0.6814, 0.7828, 0.7427], ["O", 0.6278, 0.3015, 0.6222], ["O", 0.0817, 0.0263, 0.7711], ["Hf", 0.1432, 0.139, 0.6464], ["O", 0.9126, 0.7135, 0.6264], ["Hf", 0.165, 0.1646, 0.9371], ["O", 0.3013, 0.1537, 0.961], ["O", 0.9603, 0.1339, 0.8039], ["O", 0.3092, 0.3025, 0.9123], ["O", 0.1154, 0.8959, 0.7279]]}, "structure_after_r2scan": {"lattice_angstrom": [[9.567, 5.524, 0.0], [-9.567, 5.524, 0.0], [0.0, 0.0, 47.995]], "sites_fractional": [["Ga", 0.0039, 0.5009, 0.5844], ["Ga", 0.17, 0.8367, 0.5819], ["Ga", 0.9981, 0.0039, 0.5836], ["Ga", 0.1637, 0.3315, 0.5842], ["Ga", 0.3368, 0.6662, 0.5831], ["Ga", 0.3314, 0.1691, 0.5841], ["Ga", 0.5028, 0.5046, 0.5831], ["Ga", 0.6675, 0.8338, 0.5868], ["Ga", 0.4992, 0.9971, 0.5834], ["Ga", 0.6662, 0.3312, 0.5847], ["Ga", 0.8467, 0.6752, 0.5887], ["Ga", 0.834, 0.1698, 0.5848], ["N", 0.1695, 0.6685, 0.5707], ["N", 0.3361, 0.0051, 0.5709], ["N", 0.1673, 0.1689, 0.5703], ["N", 0.3319, 0.4973, 0.5709], ["N", 0.5037, 0.8333, 0.5705], ["N", 0.5007, 0.3351, 0.5713], ["N", 0.6765, 0.6707, 0.5729], ["N", 0.829, 0.0008, 0.5717], ["N", 0.6658, 0.1657, 0.5712], ["N", 0.8348, 0.5028, 0.5734], ["N", 0.0029, 0.8377, 0.5711], ["N", 0.0002, 0.3334, 0.57], ["Ga", 0.167, 0.6663, 0.5302], ["Ga", 0.3341, 0.0013, 0.5302], ["Ga", 0.1668, 0.1672, 0.5302], ["Ga", 0.3325, 0.499, 0.5303], ["Ga", 0.5014, 0.8335, 0.5304], ["Ga", 0.5, 0.3334, 0.5306], ["Ga", 0.6695, 0.6684, 0.5316], ["Ga", 0.8318, 1.0, 0.531], ["Ga", 0.667, 0.1666, 0.5306], ["Ga", 0.8335, 0.5012, 0.5316], ["Ga", 0.9993, 0.8334, 0.5306], ["Ga", 1.0, 0.333, 0.5302], ["N", 0.0, 0.5, 0.5171], ["N", 0.1667, 0.8333, 0.5171], ["N", 0.0, 0.0, 0.5171], ["N", 0.1667, 0.3333, 0.5171], ["N", 0.3333, 0.6667, 0.5171], ["N", 0.3333, 0.1667, 0.5171], ["N", 0.5, 0.5, 0.5171], ["N", 0.6667, 0.8333, 0.5171], ["N", 0.5, 0.0, 0.5171], ["N", 0.6667, 0.3333, 0.5171], ["N", 0.8333, 0.6667, 0.5171], ["N", 0.8333, 0.1667, 0.5171], ["Ga", 0.0, 0.5, 0.4764], ["Ga", 0.1667, 0.8333, 0.4764], ["Ga", 0.0, 0.0, 0.4764], ["Ga", 0.1667, 0.3333, 0.4764], ["Ga", 0.3333, 0.6667, 0.4764], ["Ga", 0.3333, 0.1667, 0.4764], ["Ga", 0.5, 0.5, 0.4764], ["Ga", 0.6667, 0.8333, 0.4764], ["Ga", 0.5, 0.0, 0.4764], ["Ga", 0.6667, 0.3333, 0.4764], ["Ga", 0.8333, 0.6667, 0.4764], ["Ga", 0.8333, 0.1667, 0.4764], ["N", 0.1667, 0.6667, 0.463], ["N", 0.3333, 1.0, 0.463], ["N", 0.1667, 0.1667, 0.463], ["N", 0.3333, 0.5, 0.463], ["N", 0.5, 0.8333, 0.463], ["N", 0.5, 0.3333, 0.463], ["N", 0.6667, 0.6667, 0.463], ["N", 0.8333, 1.0, 0.463], ["N", 0.6667, 0.1667, 0.463], ["N", 0.8333, 0.5, 0.463], ["N", 0.0, 0.8333, 0.463], ["N", 1.0, 0.3333, 0.463], ["Ga", 0.1667, 0.6667, 0.4223], ["Ga", 0.3333, 1.0, 0.4223], ["Ga", 0.1667, 0.1667, 0.4223], ["Ga", 0.3333, 0.5, 0.4223], ["Ga", 0.5, 0.8333, 0.4223], ["Ga", 0.5, 0.3333, 0.4223], ["Ga", 0.6667, 0.6667, 0.4223], ["Ga", 0.8333, 1.0, 0.4223], ["Ga", 0.6667, 0.1667, 0.4223], ["Ga", 0.8333, 0.5, 0.4223], ["Ga", 0.0, 0.8333, 0.4223], ["Ga", 1.0, 0.3333, 0.4223], ["N", 0.0, 0.5, 0.4089], ["N", 0.1667, 0.8333, 0.4089], ["N", 0.0, 0.0, 0.4089], ["N", 0.1667, 0.3333, 0.4089], ["N", 0.3333, 0.6667, 0.4089], ["N", 0.3333, 0.1667, 0.4089], ["N", 0.5, 0.5, 0.4089], ["N", 0.6667, 0.8333, 0.4089], ["N", 0.5, 0.0, 0.4089], ["N", 0.6667, 0.3333, 0.4089], ["N", 0.8333, 0.6667, 0.4089], ["N", 0.8333, 0.1667, 0.4089], ["Ga", 0.0, 0.5, 0.3681], ["Ga", 0.1667, 0.8333, 0.3681], ["Ga", 0.0, 0.0, 0.3681], ["Ga", 0.1667, 0.3333, 0.3681], ["Ga", 0.3333, 0.6667, 0.3681], ["Ga", 0.3333, 0.1667, 0.3681], ["Ga", 0.5, 0.5, 0.3681], ["Ga", 0.6667, 0.8333, 0.3681], ["Ga", 0.5, 0.0, 0.3681], ["Ga", 0.6667, 0.3333, 0.3681], ["Ga", 0.8333, 0.6667, 0.3681], ["Ga", 0.8333, 0.1667, 0.3681], ["N", 0.1667, 0.6667, 0.3548], ["N", 0.3333, 1.0, 0.3548], ["N", 0.1667, 0.1667, 0.3548], ["N", 0.3333, 0.5, 0.3548], ["N", 0.5, 0.8333, 0.3548], ["N", 0.5, 0.3333, 0.3548], ["N", 0.6667, 0.6667, 0.3548], ["N", 0.8333, 1.0, 0.3548], ["N", 0.6667, 0.1667, 0.3548], ["N", 0.8333, 0.5, 0.3548], ["N", 0.0, 0.8333, 0.3548], ["N", 1.0, 0.3333, 0.3548], ["H", 0.3333, 1.0, 0.3336], ["H", 0.1667, 0.1667, 0.3336], ["H", 0.3333, 0.5, 0.3336], ["H", 0.5, 0.8333, 0.3336], ["H", 0.6667, 0.6667, 0.3336], ["H", 0.6667, 0.1667, 0.3336], ["H", 0.8333, 0.5, 0.3336], ["H", 0.0, 0.8333, 0.3336], ["H", 1.0, 0.3333, 0.3336], ["Ga", 0.0117, 0.5064, 0.0005], ["Ga", 0.1649, 0.8316, 0.9991], ["Ga", 0.9981, 0.9921, 0.9996], ["Ga", 0.1572, 0.3219, 0.0017], ["Ga", 0.3381, 0.6604, 0.0008], ["Ga", 0.3343, 0.1651, 0.9978], ["Ga", 0.4978, 0.5173, 0.9999], ["Ga", 0.6458, 0.8299, 0.9982], ["Ga", 0.5094, 0.9907, 0.9989], ["Ga", 0.669, 0.3397, 0.9988], ["Ga", 0.8315, 0.6685, 0.0018], ["Ga", 0.8268, 0.1623, 0.003], ["N", 0.1748, 0.6717, 0.0137], ["N", 0.3401, 0.9991, 0.0106], ["N", 0.1635, 0.1596, 0.0133], ["N", 0.3212, 0.4875, 0.0141], ["N", 0.4904, 0.8272, 0.0171], ["N", 0.5002, 0.3417, 0.0107], ["N", 0.6662, 0.6717, 0.0141], ["N", 0.83, 0.9955, 0.0114], ["N", 0.6639, 0.1685, 0.0126], ["N", 0.8399, 0.5025, 0.0126], ["N", 0.0013, 0.8331, 0.015], ["N", 0.9939, 0.3285, 0.0138], ["Ga", 0.1689, 0.6687, 0.054], ["Ga", 0.3345, 0.9992, 0.0525], ["Ga", 0.1663, 0.1651, 0.0538], ["Ga", 0.3322, 0.4989, 0.0546], ["Ga", 0.499, 0.8329, 0.0557], ["Ga", 0.4995, 0.3347, 0.0527], ["Ga", 0.6665, 0.6677, 0.0542], ["Ga", 0.833, 0.998, 0.0535], ["Ga", 0.6651, 0.1667, 0.054], ["Ga", 0.8346, 0.5006, 0.0536], ["Ga", 0.0007, 0.8336, 0.0546], ["Ga", 0.9996, 0.3333, 0.0546], ["N", 0.0, 0.5, 0.0674], ["N", 0.1667, 0.8333, 0.0674], ["N", 0.0, 0.0, 0.0674], ["N", 0.1667, 0.3333, 0.0674], ["N", 0.3333, 0.6667, 0.0674], ["N", 0.3333, 0.1667, 0.0674], ["N", 0.5, 0.5, 0.0674], ["N", 0.6667, 0.8333, 0.0674], ["N", 0.5, 0.0, 0.0674], ["N", 0.6667, 0.3333, 0.0674], ["N", 0.8333, 0.6667, 0.0674], ["N", 0.8333, 0.1667, 0.0674], ["Ga", 0.0, 0.5, 0.1082], ["Ga", 0.1667, 0.8333, 0.1082], ["Ga", 0.0, 0.0, 0.1082], ["Ga", 0.1667, 0.3333, 0.1082], ["Ga", 0.3333, 0.6667, 0.1082], ["Ga", 0.3333, 0.1667, 0.1082], ["Ga", 0.5, 0.5, 0.1082], ["Ga", 0.6667, 0.8333, 0.1082], ["Ga", 0.5, 0.0, 0.1082], ["Ga", 0.6667, 0.3333, 0.1082], ["Ga", 0.8333, 0.6667, 0.1082], ["Ga", 0.8333, 0.1667, 0.1082], ["N", 0.1667, 0.6667, 0.1216], ["N", 0.3333, 1.0, 0.1216], ["N", 0.1667, 0.1667, 0.1216], ["N", 0.3333, 0.5, 0.1216], ["N", 0.5, 0.8333, 0.1216], ["N", 0.5, 0.3333, 0.1216], ["N", 0.6667, 0.6667, 0.1216], ["N", 0.8333, 1.0, 0.1216], ["N", 0.6667, 0.1667, 0.1216], ["N", 0.8333, 0.5, 0.1216], ["N", 0.0, 0.8333, 0.1216], ["N", 1.0, 0.3333, 0.1216], ["Ga", 0.1667, 0.6667, 0.1623], ["Ga", 0.3333, 1.0, 0.1623], ["Ga", 0.1667, 0.1667, 0.1623], ["Ga", 0.3333, 0.5, 0.1623], ["Ga", 0.5, 0.8333, 0.1623], ["Ga", 0.5, 0.3333, 0.1623], ["Ga", 0.6667, 0.6667, 0.1623], ["Ga", 0.8333, 1.0, 0.1623], ["Ga", 0.6667, 0.1667, 0.1623], ["Ga", 0.8333, 0.5, 0.1623], ["Ga", 0.0, 0.8333, 0.1623], ["Ga", 1.0, 0.3333, 0.1623], ["N", 0.0, 0.5, 0.1757], ["N", 0.1667, 0.8333, 0.1757], ["N", 0.0, 0.0, 0.1757], ["N", 0.1667, 0.3333, 0.1757], ["N", 0.3333, 0.6667, 0.1757], ["N", 0.3333, 0.1667, 0.1757], ["N", 0.5, 0.5, 0.1757], ["N", 0.6667, 0.8333, 0.1757], ["N", 0.5, 0.0, 0.1757], ["N", 0.6667, 0.3333, 0.1757], ["N", 0.8333, 0.6667, 0.1757], ["N", 0.8333, 0.1667, 0.1757], ["Ga", 0.0, 0.5, 0.2165], ["Ga", 0.1667, 0.8333, 0.2165], ["Ga", 0.0, 0.0, 0.2165], ["Ga", 0.1667, 0.3333, 0.2165], ["Ga", 0.3333, 0.6667, 0.2165], ["Ga", 0.3333, 0.1667, 0.2165], ["Ga", 0.5, 0.5, 0.2165], ["Ga", 0.6667, 0.8333, 0.2165], ["Ga", 0.5, 0.0, 0.2165], ["Ga", 0.6667, 0.3333, 0.2165], ["Ga", 0.8333, 0.6667, 0.2165], ["Ga", 0.8333, 0.1667, 0.2165], ["N", 0.1667, 0.6667, 0.2298], ["N", 0.3333, 1.0, 0.2298], ["N", 0.1667, 0.1667, 0.2298], ["N", 0.3333, 0.5, 0.2298], ["N", 0.5, 0.8333, 0.2298], ["N", 0.5, 0.3333, 0.2298], ["N", 0.6667, 0.6667, 0.2298], ["N", 0.8333, 1.0, 0.2298], ["N", 0.6667, 0.1667, 0.2298], ["N", 0.8333, 0.5, 0.2298], ["N", 0.0, 0.8333, 0.2298], ["N", 1.0, 0.3333, 0.2298], ["H", 0.3333, 1.0, 0.251], ["H", 0.1667, 0.1667, 0.251], ["H", 0.3333, 0.5, 0.251], ["H", 0.5, 0.8333, 0.251], ["H", 0.6667, 0.6667, 0.251], ["H", 0.6667, 0.1667, 0.251], ["H", 0.8333, 0.5, 0.251], ["H", 0.0, 0.8333, 0.251], ["H", 1.0, 0.3333, 0.251], ["O", 0.8946, 0.9564, 0.7145], ["Si", 0.653, 0.1384, 0.7429], ["O", 0.9578, 0.7775, 0.9177], ["Si", 0.035, 0.5476, 0.8046], ["O", 0.825, 0.7003, 0.965], ["O", 0.0648, 0.4962, 0.7156], ["O", 0.6112, 0.5049, 0.828], ["O", 0.8022, 0.6937, 0.7049], ["O", 0.1051, 0.7967, 0.963], ["O", 0.6349, 0.7888, 0.6898], ["Si", 0.0566, 0.7995, 0.6433], ["O", 0.1128, 0.2836, 0.9621], ["O", 0.8274, 0.7038, 0.7764], ["O", 0.2255, 0.301, 0.7933], ["O", 0.6998, 0.8896, 0.9123], ["O", 0.1858, 0.8351, 0.6207], ["Si", 0.4914, 0.3048, 0.7381], ["O", 0.8134, 0.4767, 0.6894], ["O", 0.8416, 0.2119, 0.6227], ["O", 0.3157, 0.1889, 0.6231], ["O", 0.3459, 0.7179, 0.86], ["Hf", 0.8777, 0.3407, 0.6968], ["Si", 0.6669, 0.1753, 0.8832], ["O", 0.271, 0.4497, 0.8588], ["Hf", 0.8471, 0.0103, 0.8869], ["O", 0.8542, 0.5956, 0.8752], ["Si", 0.9736, 0.808, 0.9511], ["Hf", 0.0856, 0.0539, 0.7274], ["Si", 0.0549, 0.3849, 0.9472], ["Hf", 0.7503, 0.4735, 0.844], ["O", 0.1137, 0.7246, 0.6664], ["O", 0.2788, 0.4351, 0.7159], ["Hf", 0.2981, 0.454, 0.8993], ["O", 0.5174, 0.0352, 0.8786], ["Hf", 0.1503, 0.4429, 0.7465], ["O", 0.0692, 0.2207, 0.7505], ["Hf", 0.4746, 0.8365, 0.7038], ["O", 0.3655, 0.5828, 0.8145], ["O", 0.6184, 0.5335, 0.668], ["O", 0.0202, 0.0828, 0.9068], ["O", 0.1139, 0.6879, 0.8952], ["O", 0.3342, 0.2332, 0.722], ["Si", 0.7048, 0.5311, 0.6957], ["Si", 0.0844, 0.1689, 0.7825], ["O", 0.3867, 0.2447, 0.8308], ["O", 0.5445, 0.1943, 0.7359], ["O", 0.6912, 0.0277, 0.8226], ["O", 0.1068, 0.5163, 0.9676], ["Hf", 0.5342, 0.6653, 0.6493], ["O", 0.1232, 0.307, 0.6231], ["O", 0.592, 0.4443, 0.7199], ["O", 0.6553, 0.8127, 0.6252], ["O", 0.3646, 0.676, 0.6209], ["O", 0.8833, 0.2945, 0.9482], ["Hf", 0.0978, 0.7, 0.7105], ["Hf", 0.308, 0.8324, 0.8866], ["O", 0.4985, 0.5084, 0.6215], ["Hf", 0.4957, 0.3458, 0.6447], ["O", 0.4831, 0.663, 0.9739], ["O", 0.1268, 0.1719, 0.6918], ["O", 0.6855, 0.3529, 0.9615], ["Hf", 0.4241, 0.1068, 0.8477], ["Si", 0.7544, 0.8079, 0.7121], ["O", 0.457, 0.9478, 0.6733], ["O", 0.983, 0.6388, 0.744], ["O", 0.48, 0.3438, 0.7699], ["Hf", 0.4305, 0.3984, 0.8056], ["O", 0.0051, 0.969, 0.96], ["Si", 0.997, 0.3382, 0.6342], ["O", 0.0266, 0.4865, 0.6215], ["Hf", 0.6019, 0.1329, 0.651], ["Hf", 0.328, 0.8003, 0.6447], ["O", 0.8097, 0.253, 0.7338], ["Hf", 0.5325, 0.7964, 0.9358], ["Si", 0.5679, 0.9971, 0.8005], ["O", 0.5987, 0.9907, 0.7276], ["O", 0.7632, 0.8801, 0.7941], ["O", 0.0088, 0.3417, 0.6673], ["O", 0.678, 0.252, 0.9125], ["O", 0.3882, 0.6905, 0.6711], ["O", 0.2622, 0.9629, 0.867], ["O", 0.0973, 0.9443, 0.6595], ["O", 0.3977, 0.845, 0.9232], ["O", 0.1208, 0.4166, 0.9168], ["O", 0.0969, 0.7132, 0.7969], ["Si", 0.2791, 0.3132, 0.6993], ["O", 0.5135, 0.2218, 0.671], ["O", 0.4491, 0.6159, 0.9156], ["Si", 0.7112, 0.7475, 0.7742], ["O", 0.8027, 0.1595, 0.8799], ["O", 0.6084, 0.9456, 0.9704], ["O", 0.553, 0.6294, 0.7835], ["O", 0.9988, 0.0293, 0.6204], ["O", 0.4504, 0.019, 0.8153], ["O", 0.8743, 0.4827, 0.8149], ["Si", 0.8205, 0.9985, 0.8181], ["Si", 0.9549, 0.6423, 0.9024], ["O", 0.8542, 0.9542, 0.8477], ["O", 0.2896, 0.7711, 0.7198], ["O", 0.6459, 0.2723, 0.8587], ["O", 0.7397, 0.1685, 0.6782], ["O", 0.4801, 0.9741, 0.6218], ["O", 0.3267, 0.6061, 0.7603], ["O", 0.644, 0.1087, 0.776], ["O", 0.336, 0.3415, 0.6677], ["O", 0.4907, 0.8366, 0.7889], ["O", 0.0522, 0.4606, 0.7796], ["Hf", 0.0267, 0.7896, 0.7686], ["O", 0.8865, 0.5085, 0.9239], ["Si", 0.2718, 0.5758, 0.8419], ["Si", 0.7802, 0.3548, 0.9363], ["Si", 0.4296, 0.6725, 0.7858], ["O", 0.1199, 0.5417, 0.8319], ["O", 0.6807, 0.7772, 0.7425], ["O", 0.6248, 0.2961, 0.6223], ["O", 0.082, 0.0229, 0.7717], ["Hf", 0.1412, 0.1365, 0.6467], ["O", 0.9115, 0.7109, 0.6264], ["Hf", 0.1637, 0.1599, 0.937], ["O", 0.2995, 0.1493, 0.9612], ["O", 0.9589, 0.1294, 0.8043], ["O", 0.3083, 0.2958, 0.9123], ["O", 0.1143, 0.8909, 0.7285]]}, "definitions": "The barrier for holes is the channel's valence edge less the insulator's, and that for electrons is the insulator's conduction edge less the channel's. By our own rule, the glass's valence edge passes over one filled level for every 20 anions, which in oxides usually puts it 0.2 to 0.7 eV under the highest, and with nitrogen can put it further. Its conduction edge passes over up to as many empty levels that are spread over fewer than ten atoms.", "run_times": ["r²SCAN and HSE06 on the channel's crystal (4 atoms): 11 s on 16 vCPUs (Intel Xeon).", "melt, quench and vibrations of the glass with PET-MAD, 6 runs (108 atoms): 848 to 2,033 s each on 4 vCPUs (AMD EPYC, Intel Xeon).", "r²SCAN relaxation of the glass in the DFT code, 6 runs (108 atoms): 125 to 521 s each on 16 vCPUs (AMD EPYC, Intel Xeon).", "levels of the glass in the DFT code, once with HSE06 and twice with dielectric-dependent PBE0, 6 runs (108 atoms): 339 to 556 s each on 16 vCPUs (AMD EPYC).", "melt and quench of the insulator on the channel with PET-MAD, 10 runs (291 atoms): 788 to 2,720 s each on 16 vCPUs (AMD EPYC, Intel Xeon).", "r²SCAN relaxation of the stack in the DFT code, 10 runs (381 atoms): 470 to 856 s each on 16 vCPUs (AMD EPYC)."]}